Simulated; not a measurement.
{"series": "The A step (close-packed, with a square microfacet) between (111) terraces, on the (335) faces of fluorite crystals", "what_changes": "the crystal", "about": "These values are gathered from the members' own records, and the series may have further members that aren't given here. A pair of members is compared in the methods that have both. The methods disagree on it if two put it in opposite orders, each by more than any stated margin, and it's otherwise too close to tell if one is within that margin. Signs are counted likewise. A percentage is null where the mean size is within the margin. Agreement between methods doesn't show that they're right.", "quantities": [{"quantity": "the step's energy, in meV/Å, with its lowest ending and the chemical potentials midway", "methods_and_checks": ["Single points in VASP on PBEsol's structures, each stretched to the method's own bulk lattice, at 0 K and with no reconstruction. The slabs are about 18 Å thick, with 0.3 eV of smearing. The method missed our check against 13 measured step energies: r²SCAN+rVV10 was within 20% on Cu, Ag, Pt and Pb, but far off on TiN(111) and Nb(110). Its dipoles were 28% and 76% under two measured ones."], "members": [{"member": "CoSi₂", "r²SCAN+rVV10": 224.3, "PBEsol": 218.7, "RPBE": 212.0, "LDA": 230.0}, {"member": "NiSi₂", "r²SCAN+rVV10": 191.8, "PBEsol": 197.0, "RPBE": 147.9, "LDA": 207.1}], "agreement": {"margin": 3.0, "all methods": {"on_each_member's_sign": {"agree": 2, "disagree": 0}, "on_each_pair's_order": {"agree": 1, "disagree": 0}}, "PBEsol against r²SCAN+rVV10": {"on_each_member's_sign": {"agree": 2, "disagree": 0}, "on_each_pair's_order": {"agree": 1, "disagree": 0}, "mean_difference": -0.2, "mean_absolute_difference_as_percent_of_the_mean_size": 2.6, "mean_absolute_difference_in_changes_between_members_as_percent_of_their_mean_size": 33.2}, "RPBE against r²SCAN+rVV10": {"on_each_member's_sign": {"agree": 2, "disagree": 0}, "on_each_pair's_order": {"agree": 1, "disagree": 0}, "mean_difference": -28.1, "mean_absolute_difference_as_percent_of_the_mean_size": 13.5, "mean_absolute_difference_in_changes_between_members_as_percent_of_their_mean_size": 97.2}, "LDA against r²SCAN+rVV10": {"on_each_member's_sign": {"agree": 2, "disagree": 0}, "on_each_pair's_order": {"agree": 1, "disagree": 0}, "mean_difference": 10.5, "mean_absolute_difference_as_percent_of_the_mean_size": 5.0, "mean_absolute_difference_in_changes_between_members_as_percent_of_their_mean_size": 29.5}}}, {"quantity": "the step's dipole, in debye for each period, with its lowest ending and the chemical potentials midway", "methods_and_checks": ["Single points in VASP on PBEsol's structures, each stretched to the method's own bulk lattice, at 0 K and with no reconstruction. The slabs are about 18 Å thick, with 0.3 eV of smearing. The method missed our check against 13 measured step energies: r²SCAN+rVV10 was within 20% on Cu, Ag, Pt and Pb, but far off on TiN(111) and Nb(110). Its dipoles were 28% and 76% under two measured ones."], "members": [{"member": "CoSi₂", "r²SCAN+rVV10": 0.31, "PBEsol": 0.264, "RPBE": 0.228, "LDA": 0.271}, {"member": "NiSi₂", "r²SCAN+rVV10": -0.331, "PBEsol": -0.319, "RPBE": -0.246, "LDA": -0.352}], "agreement": {"margin": 0.02, "all methods": {"on_each_member's_sign": {"agree": 2, "disagree": 0}, "on_each_pair's_order": {"agree": 1, "disagree": 0}}, "PBEsol against r²SCAN+rVV10": {"on_each_member's_sign": {"agree": 2, "disagree": 0}, "on_each_pair's_order": {"agree": 1, "disagree": 0}, "mean_difference": -0.017, "mean_absolute_difference_as_percent_of_the_mean_size": 9.0, "mean_absolute_difference_in_changes_between_members_as_percent_of_their_mean_size": 9.0}, "RPBE against r²SCAN+rVV10": {"on_each_member's_sign": {"agree": 2, "disagree": 0}, "on_each_pair's_order": {"agree": 1, "disagree": 0}, "mean_difference": 0.0015, "mean_absolute_difference_as_percent_of_the_mean_size": 26.1, "mean_absolute_difference_in_changes_between_members_as_percent_of_their_mean_size": 26.1}, "LDA against r²SCAN+rVV10": {"on_each_member's_sign": {"agree": 2, "disagree": 0}, "on_each_pair's_order": {"agree": 1, "disagree": 0}, "mean_difference": -0.03, "mean_absolute_difference_as_percent_of_the_mean_size": 9.4, "mean_absolute_difference_in_changes_between_members_as_percent_of_their_mean_size": 2.8}}}]}